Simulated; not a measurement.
{"formula": "SrAu5", "space_group": "P6/mmm", "property": "phonon-limited electrical resistivity", "method": {"name": "Harmonic phonons and their coupling to the electrons by linear response in r²SCAN, without spin–orbit coupling, and then the Boltzmann equation, whose result our own script scales to the converged plasma energy", "program": "dft", "known_error": "In our tests it gave 0.35 to 1.6 times the measured resistivities of 37 compounds, and typically 0.85 times."}, "notes": ["The mesh of phonons stands for a supercell 11 Å wide. The electrons' smearing of 0.4 eV, with which the phonons were calculated, can hide a weak charge-density wave. For the sums over the Fermi surface, the phonons and their coupling were interpolated onto a much denser mesh.", "The resistivity that is given without an axis is the inverse of the conductivity's mean over directions, the mean free path is a mean too, and the plasma energy a root mean square.", "Spin–orbit coupling is left out, which may matter with Au.", "In our tests on 20 superconductors, λ in r²SCAN was typically 1.5 times the value inferred from experiment."], "caution": "Some of these results are doubtful; see the notes after them.", "structure": {"cell": {"a": 5.661, "c": 4.607}, "sites": [["Sr", "1a", 0, 0, 0], ["Au", "2c", "1/3", "2/3", 0], ["Au", "3g", 0.5, 0, 0.5]], "relaxed_in": "r²SCAN", "starting_structure": "a measured one from the Crystallography Open Database"}, "values": {"resistivity_300K_microohm_cm": 15, "resistivity_by_axis_300K_microohm_cm": {"a": 26, "c": 8.7}, "resistivity_rise_300K_percent_per_K": 0.34, "resistivity_77K_microohm_cm": 3.6, "resistivity_of_8nm_wire_along_best_of_three_axes_300K_microohm_cm": 16, "current_weighted_mean_free_path_300K_nm": 8.9, "drude_lifetime_300K_fs": 8.2, "electronic_thermal_conductivity_by_wiedemann_franz_300K_W_per_m_K": 47, "plasma_energy_eV": 6.2, "plasma_energy_by_axis_eV": {"a": 5.1, "c": 8.1}, "root_mean_square_fermi_speed_1e6_m_per_s": 0.97, "states_of_both_spins_at_fermi_level_per_eV_per_atom": 0.33, "electron_phonon_coupling_lambda": 0.5, "transport_electron_phonon_coupling": 0.5, "phonon_energy_below_which_half_of_the_transport_coupling_lies_meV": 5.4, "phonon_energy_below_which_half_of_the_resistivity_at_77K_lies_meV": 5.2}, "ground_state": {"method": "r²SCAN", "program": "dft", "energy_above_hull_meV_per_atom": 0, "magnetic_order": "none"}, "notes_on_the_results": {"notes": ["In μΩ cm, the resistivity is 1207 times the transport coupling, λ_tr, over the square of the plasma energy in eV, times 0.99 for how fully 300 K excites the phonons, and times 0.99 for the rest: the current favours the states that scatter least, and the bands change within kT of the Fermi level. The rise with temperature and the value at 77 K are by Ziman's formula, which at 77 K lay 10 to 80% above the full Boltzmann equation in our tests.", "The wire is a square one along c, the best of three directions at right angles, whose walls scatter every electron diffusely. Wires in other directions may differ: in our two tests on cubic metals, they gave up to 7% more in NiAl, and about twice as much in ReO₃.", "The mean free path isn't scaled to the converged plasma energy, and its convergence with the mesh for the Fermi surface wasn't checked. With an eighth of the points on the mesh for the Fermi surface, the resistivity comes out 7% higher, and changes by up to 8% along single directions, and the wire's differs by 1%. That is usually mostly the coarser mesh's own error, and no error bar. The full mesh's density of states is within 3% of the converged one. The phonons' own mesh wasn't refined. At q = (0, 0, 0.5) and q = (0.5, 0, 0.5) in the reciprocal axes of the cell that is given, where a distortion would double the primitive cell, the phonons are merely interpolated, so an instability there could be missed.", "The remaining notes are on the crystal's structure and ground state.", "Learned potentials relaxed some other structures of this formula and put them higher, and DFT didn't calculate them, so one may still be lower."]}, "run_times": {"this_property": ["r²SCAN single point, 2 runs (6 atoms): 6 s (80 k-points) and 13 s (891 k-points) on 4 vCPUs (AMD EPYC).", "r²SCAN relaxation (6 atoms, 392 k-points, 6 steps): 15 s on 4 vCPUs (AMD EPYC).", "r²SCAN relaxation (6 atoms, 891 k-points, 4 steps): 9 s on 16 vCPUs (AMD EPYC).", "r²SCAN DFPT electron–phonon coupling with its ground state, Boltzmann resistivity and Eliashberg equations (6 atoms, 324 k-points, 12-point q-mesh, 6,144-point fine k- and q-mesh): 20 min on 60 vCPUs (AMD EPYC).", "Together these used 20 vCPU-hours."]}}